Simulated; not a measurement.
{"material": "Y₃Au₂ on GaSb(001)", "family": "metallic compounds on III–V and II–VI semiconductors", "design": {"semiconductor": "GaSb", "face": "(001)", "contact": "Y3Au2"}, "name": "Y₃Au₂ on GaSb(001)", "semiconductor": "GaSb", "semiconductor_face": "(001)", "contact": "Y3Au2", "contact_structure": "relaxed from COD 2018283", "contact_space_group": "P4/mbm", "spin": "none, so any magnetic order is left out", "terminating_element": null, "segregated_element": null, "method": "Periodic cells of alternating semiconductor and contact, each with two interfaces and its own orientation of the contact, which takes the strain. The learned potential PET-MAD chose each cell's endings and arrangement. Our DFT code then relaxed all but the semiconductor's middle in r²SCAN (PAW, 480 eV). A barrier joins r²SCAN's Fermi level to the bulk's HSE06 band edges through the electrostatic potential in that middle, with spin–orbit coupling in the valence edge. It and the interface energy are means of the cell's two interfaces. The interface energy is against the bulk semiconductor and the strained contact, whose strain energy is the learned potential's, at the chemical potentials given, which are in the middle of any range that is left free, and against the pure element for any added atoms. That with no reservoir has each cell at the potentials that favour it least, of those that the two crystals allow. A relaxation has settled once its forces are under 0.12 eV/Å and the next step promises under 0.03 eV, or once they are under 0.35 eV/Å and two steps have gained under 0.03 eV.", "check_against_measurements": {"summary": "This method failed its comparison with measurements on such contacts. Against 47 published barriers of cleanly laid contacts on III–V crystals, nearly all pure metals and two on an antimony-covered face, it was 0.30 eV off (root mean square), and 0.19 eV too low on average. The difference between two contacts on one crystal was 0.22 eV off, which is worse than the 0.17 eV of predicting none, though the difference between two semiconductors under one metal did beat that. These compounds, the ordered alloys and interface energies are unchecked. So these values are this method's, and aren't known to be a real contact's.", "properties": {}}, "notes": ["every interface is clean and at 0 K; the search lets the outer 3 to 4 Å of each crystal mix, which for a reactive metal can take up most or all of the contact, as that may be only 11 Å thick", "the search is short and can miss the lowest arrangement, and the barriers have no image lowering or band bending", "the k-mesh is shifted to leave out the zone's centre, so states at a band's very edge aren't sampled; a negative barrier means that the Fermi level lies in the band, and its size is rough", "VASP supplied the band edges' small steps from the k-mesh to the true extrema, and the spin–orbit shift"], "caution": "Some of these results are doubtful; see the notes after them.", "electron_barrier_eV": 0.3, "hole_barrier_eV": 0.24, "hse06_band_gap_eV": 0.54, "interface_energy_J_per_m2": -0.96, "interface_energy_with_no_reservoir_J_per_m2": -0.62, "values_are": "means over the cells", "cells_without_a_result": 0, "barrier_standard_error_eV": 0.21, "barrier_standard_error_is": "from the difference between a cell's two interfaces", "chemical_potentials_against_the_elements_eV": {"Ga": -0.23, "Sb": -0.23, "Y": -0.65, "Au": -0.98}, "cells": [{"contact_face": "(001)", "contact_strains_percent": [6.7, 6.7], "area_angstrom2": 75.2, "formula": "Au17Ga33Sb37Y29", "electron_barrier_eV": 0.3, "hole_barrier_eV": 0.24, "interface_energy_J_per_m2": -0.96, "rough_electron_barriers_at_the_semiconductors_upper_and_lower_faces_from_the_field_in_its_middle_eV": [0.51, 0.09], "k_mesh": [4, 4, 1], "largest_force_eV_per_angstrom": 0.064, "relaxation_settled": true, "thickest_mixed_layer_angstrom": 2.3, "contact_atoms": 46, "contact_atoms_over_3.6_angstrom_from_the_semiconductors": 19, "structure_from_the_learned_potential": {"lattice_angstrom": [[8.672, 0.0, 0.0], [0.0, 8.672, 0.0], [0.914, 3.686, 42.808]], "species": ["Au", "Au", "Au", "Au", "Y", "Y", "Sb", "Au", "Sb", "Y", "Y", "Y", "Sb", "Sb", "Y", "Y", "Ga", "Ga", "Ga", "Ga", "Sb", "Sb", "Sb", "Sb", "Ga", "Ga", "Ga", "Ga", "Sb", "Sb", "Sb", "Sb", "Ga", "Ga", "Ga", "Ga", "Sb", "Sb", "Sb", "Sb", "Ga", "Ga", "Ga", "Ga", "Sb", "Sb", "Sb", "Sb", "Ga", "Ga", "Ga", "Ga", "Sb", "Sb", "Sb", "Sb", "Ga", "Ga", "Ga", "Ga", "Sb", "Sb", "Sb", "Sb", "Ga", "Ga", "Ga", "Ga", "Sb", "Sb", "Sb", "Sb", "Ga", "Ga", "Ga", "Ga", "Sb", "Sb", "Y", "Y", "Y", "Y", "Sb", "Sb", "Sb", "Ga", "Y", "Y", "Au", "Au", "Au", "Au", "Y", "Y", "Y", "Y", "Au", "Au", "Au", "Au", "Y", "Y", "Y", "Y", "Y", "Y", "Au", "Au", "Au", "Au", "Y", "Y", "Y", "Y", "Y", "Y"], "cartesian_positions_angstrom": [[6.479, 7.371, -17.043], [0.323, 4.652, -17.112], [1.955, 0.417, -16.802], [4.825, 3.142, -16.829], [7.726, 1.62, -16.403], [3.269, 5.871, -16.328], [4.657, 0.345, -15.509], [1.962, 2.972, -15.443], [0.357, 7.217, -15.17], [6.817, 5.08, -15.183], [4.516, 2.964, -13.922], [2.17, 0.281, -13.496], [7.729, 2.544, -13.4], [4.286, 6.062, -13.282], [6.687, 8.283, -13.247], [1.298, 4.748, -13.217], [6.949, 5.721, -11.869], [2.969, 2.451, -11.566], [1.864, 6.817, -11.426], [5.722, 1.971, -11.336], [6.52, 8.336, -10.122], [2.236, 0.326, -9.992], [2.135, 4.49, -9.96], [6.472, 4.078, -9.879], [8.644, 0.03, -8.52], [4.417, 8.651, -8.48], [4.326, 4.411, -8.405], [8.656, 4.283, -8.394], [4.329, 6.543, -6.878], [4.341, 2.176, -6.934], [0.008, 6.518, -6.945], [-0.002, 2.131, -6.886], [6.504, 2.168, -5.366], [6.504, 6.504, -5.366], [2.168, 2.168, -5.366], [2.168, 6.504, -5.366], [6.504, 4.336, -3.833], [6.504, 8.672, -3.833], [2.168, 4.336, -3.833], [2.168, 8.672, -3.833], [0.0, 0.0, -2.3], [0.0, 4.336, -2.3], [4.336, 0.0, -2.3], [4.336, 4.336, -2.3], [0.0, 2.168, -0.766], [0.0, 6.504, -0.766], [4.336, 2.168, -0.766], [4.336, 6.504, -0.766], [2.168, 6.504, 0.766], [2.168, 2.168, 0.766], [6.504, 6.504, 0.766], [6.504, 2.168, 0.766], [2.168, 8.672, 2.3], [2.168, 4.336, 2.3], [6.504, 8.672, 2.3], [6.504, 4.336, 2.3], [4.336, 4.336, 3.833], [4.336, 0.0, 3.833], [0.0, 4.336, 3.833], [0.0, 0.0, 3.833], [4.336, 6.504, 5.366], [4.336, 2.168, 5.366], [0.0, 6.504, 5.366], [0.0, 2.168, 5.366], [6.456, 2.228, 6.882], [6.558, 6.575, 6.893], [2.215, 2.157, 6.941], [2.115, 6.494, 6.936], [6.5, 4.395, 8.41], [6.529, 0.077, 8.426], [2.058, 8.64, 8.522], [2.251, 4.309, 8.53], [4.335, 7.906, 9.701], [8.662, 3.567, 9.76], [4.448, 5.176, 9.992], [8.572, 0.828, 10.055], [4.307, 1.085, 11.763], [8.515, 5.443, 11.786], [2.74, 3.982, 12.067], [1.538, 8.155, 12.123], [7.241, 2.326, 12.2], [5.528, 6.682, 12.248], [1.154, 2.203, 13.997], [5.39, 4.02, 14.048], [7.36, 8.355, 14.066], [3.062, 6.465, 14.085], [4.208, 0.906, 14.875], [8.542, 5.274, 14.894], [1.346, 8.225, 15.221], [2.726, 4.172, 15.402], [5.374, 6.718, 15.488], [7.237, 2.291, 15.635], [1.285, 2.192, 17.144], [7.325, 8.222, 17.172], [2.791, 6.651, 17.143], [5.396, 4.012, 17.144], [7.298, 2.168, 18.802], [1.088, 8.396, 18.998], [5.418, 6.53, 18.883], [2.924, 4.062, 18.916], [4.243, 0.928, 18.82], [8.492, 5.211, 18.829], [1.189, 2.325, 20.686], [7.15, 8.285, 20.683], [2.864, 6.613, 20.694], [5.556, 3.898, 20.675], [7.328, 2.237, 22.453], [1.138, 8.423, 22.435], [5.461, 6.48, 22.536], [2.966, 4.054, 22.4], [4.128, 0.876, 22.539], [8.465, 5.277, 22.569], [1.293, 2.341, 24.271], [7.242, 8.418, 24.18], [2.941, 6.534, 24.283], [5.412, 3.864, 24.206]]}, "structure_relaxed_in_r2scan": {"lattice_angstrom": [[8.672, 0.0, 0.0], [0.0, 8.672, 0.0], [0.905, 3.698, 42.819]], "species": ["Au", "Au", "Au", "Au", "Y", "Y", "Sb", "Au", "Sb", "Y", "Y", "Y", "Sb", "Sb", "Y", "Y", "Ga", "Ga", "Ga", "Ga", "Sb", "Sb", "Sb", "Sb", "Ga", "Ga", "Ga", "Ga", "Sb", "Sb", "Sb", "Sb", "Ga", "Ga", "Ga", "Ga", "Sb", "Sb", "Sb", "Sb", "Ga", "Ga", "Ga", "Ga", "Sb", "Sb", "Sb", "Sb", "Ga", "Ga", "Ga", "Ga", "Sb", "Sb", "Sb", "Sb", "Ga", "Ga", "Ga", "Ga", "Sb", "Sb", "Sb", "Sb", "Ga", "Ga", "Ga", "Ga", "Sb", "Sb", "Sb", "Sb", "Ga", "Ga", "Ga", "Ga", "Sb", "Sb", "Y", "Y", "Y", "Y", "Sb", "Sb", "Sb", "Ga", "Y", "Y", "Au", "Au", "Au", "Au", "Y", "Y", "Y", "Y", "Au", "Au", "Au", "Au", "Y", "Y", "Y", "Y", "Y", "Y", "Au", "Au", "Au", "Au", "Y", "Y", "Y", "Y", "Y", "Y"], "cartesian_positions_angstrom": [[6.479, 7.375, -17.036], [0.303, 4.631, -17.129], [1.987, 0.374, -16.838], [4.852, 3.148, -16.842], [7.711, 1.63, -16.388], [3.28, 5.881, -16.323], [4.646, 0.4, -15.539], [1.99, 2.965, -15.489], [0.309, 7.258, -15.148], [6.83, 5.087, -15.172], [4.49, 3.018, -13.929], [2.199, 0.222, -13.526], [7.697, 2.562, -13.379], [4.261, 6.07, -13.261], [6.639, 8.307, -13.259], [1.299, 4.716, -13.27], [7.0, 5.688, -11.952], [2.937, 2.406, -11.548], [1.872, 6.763, -11.413], [5.726, 2.004, -11.307], [6.513, 8.359, -10.112], [2.246, 0.273, -9.98], [2.133, 4.458, -9.959], [6.463, 4.13, -9.893], [8.639, 0.039, -8.528], [4.425, 8.658, -8.466], [4.314, 4.411, -8.405], [8.651, 4.289, -8.401], [4.33, 6.542, -6.873], [4.343, 2.181, -6.929], [0.004, 6.524, -6.945], [-0.003, 2.136, -6.889], [6.504, 2.168, -5.366], [6.504, 6.504, -5.366], [2.168, 2.168, -5.366], [2.168, 6.504, -5.366], [6.504, 4.336, -3.833], [6.504, 8.672, -3.833], [2.168, 4.336, -3.833], [2.168, 8.672, -3.833], [0.0, 0.0, -2.3], [0.0, 4.336, -2.3], [4.336, 0.0, -2.3], [4.336, 4.336, -2.3], [0.0, 2.168, -0.766], [0.0, 6.504, -0.766], [4.336, 2.168, -0.766], [4.336, 6.504, -0.766], [2.168, 6.504, 0.766], [2.168, 2.168, 0.766], [6.504, 6.504, 0.766], [6.504, 2.168, 0.766], [2.168, 8.672, 2.3], [2.168, 4.336, 2.3], [6.504, 8.672, 2.3], [6.504, 4.336, 2.3], [4.336, 4.336, 3.833], [4.336, 0.0, 3.833], [0.0, 4.336, 3.833], [0.0, 0.0, 3.833], [4.336, 6.504, 5.366], [4.336, 2.168, 5.366], [0.0, 6.504, 5.366], [0.0, 2.168, 5.366], [6.46, 2.215, 6.867], [6.553, 6.578, 6.875], [2.215, 2.147, 6.942], [2.112, 6.472, 6.943], [6.512, 4.395, 8.364], [6.504, 0.072, 8.411], [2.044, 8.637, 8.504], [2.266, 4.298, 8.532], [4.304, 7.928, 9.762], [8.656, 3.586, 9.784], [4.502, 5.06, 10.024], [8.543, 0.766, 10.057], [4.298, 1.13, 11.797], [8.474, 5.472, 11.793], [2.688, 4.096, 12.131], [1.544, 8.201, 12.179], [7.246, 2.332, 12.235], [5.492, 6.701, 12.274], [1.168, 2.2, 14.044], [5.356, 4.067, 14.098], [7.392, 8.37, 14.094], [3.058, 6.449, 14.089], [4.203, 0.883, 14.891], [8.6, 5.318, 14.895], [1.364, 8.207, 15.253], [2.77, 4.129, 15.464], [5.4, 6.692, 15.478], [7.284, 2.286, 15.594], [1.285, 2.162, 17.179], [7.323, 8.196, 17.203], [2.853, 6.628, 17.156], [5.461, 3.991, 17.18], [7.304, 2.153, 18.786], [1.097, 8.368, 18.98], [5.438, 6.504, 18.884], [2.948, 4.031, 18.872], [4.235, 0.925, 18.787], [8.512, 5.217, 18.807], [1.191, 2.3, 20.67], [7.143, 8.303, 20.67], [2.89, 6.595, 20.696], [5.536, 3.91, 20.658], [7.34, 2.242, 22.418], [1.128, 8.41, 22.463], [5.449, 6.498, 22.607], [2.972, 4.041, 22.448], [4.086, 0.888, 22.553], [8.453, 5.306, 22.578], [1.246, 2.342, 24.251], [7.218, 8.47, 24.148], [2.937, 6.544, 24.276], [5.451, 3.85, 24.182]]}}], "notes_on_the_results": {"notes": ["in cell 1 the two interfaces together are rich in the semiconductor's anions, as the search could choose among a face's endings and add atoms; a real contact with fewer to draw on could have another barrier", "at electron barriers under 0.20 eV the Fermi level is inside r²SCAN's own conduction band, whose electrons may hold the barrier up", "in its cell the two crystals have mixed, so the interface isn't abrupt: the barrier there is that of the mixed layer found, and not of the contact's own crystal and face, and the interface energy includes the heat of that reaction, as far as this thin cell and short search let it go", "the search could add or remove atoms at the chemical potentials given, as if from a reservoir, and the interface energy includes what that gained; had the two crystals been their only source, with pure elements left over, the same cells would give −0.62 J/m², or less if those elements reacted in turn", "the calculated gap is 0.2 to 0.4 eV narrower than the measured one"]}, "run_times": ["structure search with the learned potential PET-MAD (116 atoms): 496 s on 16 vCPUs (AMD EPYC).", "r²SCAN relaxation in our DFT code (116 atoms): 111 s on 16 vCPUs (AMD EPYC).", "r²SCAN single point in our DFT code (116 atoms): 300 s on 60 vCPUs (AMD EPYC)."]}